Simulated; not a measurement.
{"formula": "Ra2GdPaO6", "space_group": "Fm-3m", "property": "relaxed structure and formation energy", "method": {"name": "r²SCAN", "program": "dft", "known_error": "On compounds of Pa to Cm in our tests, with or without rVV10, it missed over 50 measured formation enthalpies by 0.07 to 0.08 eV per atom and 147 volumes by 2.2% on average."}, "notes": ["DFT took every step of the relaxation. No distortion of lower symmetry was looked for, except any that an order of spins or orbitals brings, so the crystal may be unstable against one.", "The values with spin–orbit coupling rest on a further run, with no atom moved and the spins started along c. All the others leave it out. With Pa to Cm we haven't tested the coupling's effect on the formation energy against measurement, and it can differ much between functionals and between programs.", "The hull is built from a list of measured and predicted phases of these elements, in the same method. Most of those were relaxed by a learned potential and then loosely by DFT, which in a few left the potential's cell as it was.", "In our tests the cohesive energies of Th to Cm missed by up to 1 eV per atom.", "Our list of phases has no other structure of this formula, so none was compared.", "Nearly all the compounds of Ra from which the hull is built are copies of like elements' compounds, so a missing competing phase is likelier than usual.", "Few compounds of Pa have been made, so a missing competing phase is likelier than usual.", "Radium and protactinium have no stable isotopes, so this crystal is radioactive.", "The gap in r²SCAN is typically 20 to 30% too narrow, by our tests.", "With spin–orbit coupling a gap in r²SCAN is usually too narrow, so it needn't be nearer the real one than the gap without.", "r²SCAN can choose the wrong magnetic order, or give one to a crystal that really has none."], "caution": "Some of these results are doubtful; see the notes after them.", "structure": {"cell": {"a": 8.924}, "sites": [["Ra", "8c", 0.25, 0.25, 0.25], ["Gd", "4a", 0, 0, 0], ["Pa", "4b", 0.5, 0.5, 0.5], ["O", "24e", 0.2561, 0, 0]], "relaxed_in": "r²SCAN", "before_relaxation": {"source": "a guess, made by putting other elements into another crystal's structure, with its cell estimated from like compounds, by learned potentials and a fit to DFT's volumes", "space_group": "Fm-3m", "cell": {"a": 8.98}, "sites": [["Ra", "8c", 0.25, 0.25, 0.25], ["Gd", "4a", 0, 0, 0], ["Pa", "4b", 0.5, 0.5, 0.5], ["O", "24e", 0.2556, 0, 0]]}}, "values": {"formation_energy_eV_per_atom": -3.53, "energy_above_hull_meV_per_atom": 0, "cohesive_energy_eV_per_atom": 6.57, "band_gap_eV": 3.63, "gap_is_direct": false, "least_direct_gap_eV": 3.66, "density_g_per_cm3": 8.75, "volume_Å3_per_atom": 17.77, "magnetic_order": "ferromagnetic", "kind_of_order_is_decided_in_this_method": false, "net_moment_μB_per_formula_unit": 7.0, "formation_energy_with_spin_orbit_eV_per_atom": -3.54, "band_gap_with_spin_orbit_eV": 3.37, "dimensions_of_bonding": 3, "is_polar": false, "nearest_neighbours_Å": {"Pa–O": 2.18, "Gd–O": 2.29, "Ra–O": 3.16}, "neighbours": {"Ra": "12 O at 3.16 Å [RaO₁₂ cuboctahedron]", "Gd": "6 O at 2.29 Å [GdO₆ octahedron]", "Pa": "6 O at 2.18 Å [PaO₆ octahedron]", "O": "1 Pa at 2.18 Å, 1 Gd at 2.29 Å and 4 Ra at 3.16 Å"}, "shortest_distances_of_other_pairs_Å": {"Ra–Gd": 3.86, "Ra–Pa": 3.86}, "lowest_mixture_of_other_formulas": [{"formula": "Ra2Pa2O7", "space_group": "Imma", "share_of_atoms": 0.55, "formation_energy_eV_per_atom": -3.631, "structure_is_by_analogy": true}, {"formula": "Ra3Gd4O9", "space_group": "R3", "share_of_atoms": 0.4, "formation_energy_eV_per_atom": -3.298, "structure_is_by_analogy": true}, {"formula": "RaO", "space_group": "Fm-3m", "share_of_atoms": 0.05, "formation_energy_eV_per_atom": -2.527, "structure_is_by_analogy": true}], "energy_above_that_mixture_meV_per_atom": -88}, "notes_on_the_results": {"notes": ["Another state ties with parallel spins, which are shown by convention.", "The lowest orders that were compared lie within 1 meV per magnetic atom of each other, so in this method the crystal would order only below about 10 K, if at all, unless other pairs of spins couple more strongly.", "Through its 12 O, Ra shares faces with 6 Ra, 4 Gd and 4 Pa, and corners with 12 Ra. Through its 6 O, Gd shares faces with 8 Ra, and corners with 6 Pa. Through its 6 O, Pa shares faces with 8 Ra, and corners with 6 Gd.", "The formation energy is relative to bcc Ra, ferromagnetic hcp Gd, tetragonal Pa and O₂ molecules.", "The relaxed crystal is itself among the listed phases, one built by analogy with a form of Ba₂GdPaO₆.", "The magnetic order is undecided, since the lowest states are too close to rank with confidence.", "The band gap runs from the top of the valence bands at X in the majority spin to the bottom of the conduction bands at Γ in the other. The least direct gap within one spin lies at X."]}, "run_times": {"relaxation_and_ground_state": ["r²SCAN single point, 5 runs (spin-polarised): from 12 s (10 atoms, 4×4×4 k-mesh, light settings) to 40 s (20 atoms, 32 k-points, light settings) on 4 vCPUs (Intel Xeon), summing to 2.2 min.", "r²SCAN single point (20 atoms, 108 k-points, spin-polarised): 31 s on 16 vCPUs (Intel Xeon).", "r²SCAN relaxation (10 atoms, 4×4×4 k-mesh, spin-polarised, 5 steps): 53 s on 4 vCPUs (Intel Xeon).", "r²SCAN single point with band energies, 3 runs (10 atoms, spin-polarised): from 28 s (4×4×4 k-mesh, bands at 10 k-points) to 48 s (6×6×6 k-mesh, bands at 23 k-points) on 4 vCPUs (Intel Xeon), summing to 1.9 min.", "r²SCAN+SOC single point with band energies (10 atoms, 4×4×4 k-mesh, bands at 10 k-points): 1.9 min on 4 vCPUs (AMD EPYC).", "r²SCAN+SOC single point with band energies (10 atoms, 4×4×4 k-mesh, with a search for the band edges over many further k-points): 2.3 min on 16 vCPUs (Intel Xeon).", "Together these used 72 vCPU-minutes."]}}